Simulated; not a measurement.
{"material": "amorphous SiO₂/largely crystalline HfO₂ with an oxide layer of 50% Ac and 50% Ce, at 3.6×10¹⁴ cations/cm²", "family": "thinner and thicker dipole layers between amorphous silica and largely crystalline hafnia", "design": {"dopant": "Ce", "codopant": "Ac", "share": 50, "cations": 4}, "added_cations_1e14_per_cm2": {"Ac": 1.81, "Ce": 1.81}, "method": "Learned potentials made this structure. NEP89 quenched the two films, and PET-MAD relaxed them, and then, with every mass set to 25 u, melted the middle of the stack at 5000 K, held it at 3200 K for 4.5 ps, cooled it to 1400 K in 9 ps and then to 100 K, and relaxed it. r²SCAN at 500 eV (PAW, Γ point, dipole correction) then relaxed it for up to 12 steps, towards 0.12 eV/Å. Atoms tagged 0 stayed where the potentials put them, and those tagged 2 moved as one body. The undoped stacks' and crystalline oxides' values were calculated beforehand in the DFT code, with the same PAW files. A threshold shift is the vacuum step of a blank, which is the same stack with a layer of HfO₂, less this stack's. The blank's layer has as many cations as this one. What HSE06 adds to the blank is taken from a blank with eight. No cell was tested for whether bonds still join the silica to the hafnia.", "check_against_measurements": "At this dose the method failed its check. With La, Al and Y, mean shifts from the blank were 0.165 V off, where predicting no shift gives 0.166, though the three came out in the measured order. From the stack with no layer, which wasn't the check's zero, they were 0.05 V off. The measured values were interpolated or scaled from other doses, and the other elements and quantities are unchecked at this one. No measured shift was compared for Ac. No measured shift was compared for Ce.", "limits": "There is no silicon channel, gate metal or fixed charge, and the layer was put at the interface by hand. The potentials have no explicit long-range electrostatics. PET-MAD's energies favour large dipoles more than r²SCAN's do, so it probably exaggerates differences between layers. The slab's free faces can set its gap. The melt's height is fixed by an assumed volume for each oxide, which the added thickness mostly repeats.", "note": "This is one small glass. Its step scatters from glass to glass by 0.6 to 1.2 V, depending on the layer, so only the mean of many is a prediction. A state's shares are as the DFT code divides it among the atoms, and another division would give other shares.", "zero_of_the_shifts": "The blank only adds HfO₂ to HfO₂, which should shift nothing, yet its vacuum step lies 0.21 ± 0.05 V from that of the stack with no layer, for an unknown cause. So the zero of these shifts is unsure by about that much, and those from the blank were mostly more negative than the measured ones.", "threshold_shift_of_all_cells_V": {"mean": -0.385, "standard_error": 0.079, "cells": 124, "mean_from_the_stack_with_no_layer": -0.179}, "r2SCAN": {"vacuum_step_hafnia_less_silica_eV": -0.653, "slab_gap_eV": 1.376, "highest_filled_state_shares": {"O": 0.95, "Si": 0.0, "Hf": 0.04, "Ac": 0.0, "Ce": 0.0}, "lowest_empty_state_shares": {"O": 0.03, "Si": 0.0, "Hf": 0.0, "Ac": 0.0, "Ce": 0.97}, "threshold_shift_V": -0.761, "largest_force_left_eV_per_angstrom": 0.115, "dopants": {"Ac": {"effective_coordination_number": 5.34, "oxygen_bond_angstrom": 2.551, "share_of_its_oxygens_on_Si": 0.5, "share_of_its_oxygens_on_Hf": 0.8}, "Ce": {"effective_coordination_number": 4.49, "oxygen_bond_angstrom": 2.187, "share_of_its_oxygens_on_Si": 0.5, "share_of_its_oxygens_on_Hf": 0.6}}, "Si_O_Si_bridges": 42, "oxygens_on_one_Si": 12, "O_O_bonds": 0}, "structure_from_the_learned_potentials": {"cell_angstrom": [10.5, 10.5, 28.0], "elements": "O O O O O Si Si Si Si O Si Si O O O O O O O O Si Si O O Si Si O O O O Si O O Si Si O O Si O O Si Si Si Si O Si O O O O O O Si Si O O O Si O O O O O Si O O O O O Si O O Hf O Hf Hf Hf Hf O O O O O O O O O O O Hf O O O O O O O O O O O O O O Hf Hf Hf O O O O O Hf Hf Hf O O O O O Hf Hf Hf Hf Hf Hf O Hf O Hf Hf O O O O O Hf Hf O O Hf O O O O Ac O Ce O O O O O Ce Ac", "tags": "01101001111001001110010101100011110000111111101110000111000000000011100122111121112121122122212112121221121221212121121212212222112211112122211211111111111", "positions_angstrom": [[1.5, 6.109, 8.572], [10.236, 8.134, 12.773], [8.211, 6.607, 12.148], [9.453, 1.032, 5.245], [1.185, 4.829, 13.538], [4.208, 8.184, 6.25], [9.647, 2.476, 6.04], [7.289, 5.344, 15.645], [6.818, 6.115, 11.468], [3.365, 8.425, 11.962], [8.155, 4.737, 9.356], [3.072, 6.487, 8.439], [7.533, 4.379, 7.942], [8.124, 3.532, 10.449], [8.498, 3.562, 5.627], [2.8, 2.696, 7.564], [2.105, 1.659, 9.787], [1.869, 2.556, 12.502], [3.252, 5.809, 12.193], [9.347, 2.106, 7.603], [7.524, 4.675, 6.355], [0.905, 3.203, 13.739], [7.769, 8.031, 7.684], [3.899, 1.219, 11.464], [6.704, 9.218, 7.714], [10.472, 6.554, 8.87], [3.778, 4.833, 14.543], [3.265, 4.152, 5.48], [8.193, 6.123, 5.971], [9.105, 8.671, 5.444], [2.237, 1.382, 11.399], [6.317, 4.668, 12.009], [8.765, 0.302, 9.747], [7.438, 9.938, 10.289], [9.963, 10.041, 5.757], [0.976, 9.902, 5.237], [5.645, 8.907, 6.529], [2.952, 1.328, 8.429], [6.282, 0.381, 10.914], [1.417, 0.088, 11.79], [2.628, 5.568, 13.667], [3.976, 7.056, 11.43], [9.236, 7.78, 11.587], [6.84, 3.215, 11.403], [10.139, 4.505, 17.058], [2.338, 2.895, 6.008], [8.113, 8.979, 11.397], [3.749, 6.734, 9.877], [2.467, 6.966, 14.526], [3.351, 7.867, 7.603], [0.69, 3.065, 5.876], [9.98, 10.101, 7.379], [4.397, 5.188, 6.118], [5.057, 1.224, 10.274], [6.4, 9.106, 9.31], [6.001, 6.321, 15.342], [5.934, 4.643, 5.915], [2.359, 10.478, 5.852], [3.961, 5.355, 7.686], [3.424, 9.337, 5.43], [2.252, 0.192, 7.484], [2.692, 1.472, 5.258], [4.458, 0.77, 8.693], [8.807, 7.499, 6.577], [10.143, 7.243, 7.44], [4.354, 6.725, 5.503], [7.203, 5.945, 9.904], [9.685, 5.167, 9.12], [5.647, 2.74, 10.338], [9.003, 0.622, 8.16], [7.481, 0.161, 7.731], [10.064, 7.463, 10.186], [4.027, 4.954, 22.334], [5.177, 3.203, 22.759], [8.4, 8.398, 18.678], [5.799, 3.231, 17.463], [3.055, 4.914, 18.607], [0.723, 2.704, 17.032], [10.427, 3.212, 22.763], [1.703, 10.262, 19.218], [1.641, 6.595, 19.171], [1.786, 3.252, 18.858], [2.735, 3.21, 22.71], [9.61, 2.852, 18.815], [5.498, 4.954, 20.945], [9.355, 10.106, 18.595], [7.029, 3.191, 19.125], [5.496, 8.456, 20.942], [10.424, 10.211, 22.758], [5.575, 8.599, 18.084], [7.982, 10.21, 22.708], [8.024, 8.459, 20.751], [5.498, 1.457, 20.94], [3.932, 7.252, 18.095], [2.732, 10.207, 22.705], [8.636, 6.173, 15.322], [9.684, 1.618, 16.51], [2.776, 1.462, 20.75], [4.019, 10.058, 18.074], [2.774, 8.461, 20.746], [4.659, 8.567, 16.042], [5.174, 10.206, 22.755], [5.172, 6.704, 22.758], [9.361, 6.642, 18.388], [4.034, 6.425, 16.018], [1.362, 10.212, 21.232], [3.128, 1.354, 18.733], [8.025, 4.958, 20.753], [10.423, 6.708, 22.759], [4.569, 1.992, 16.327], [7.98, 6.712, 22.708], [6.708, 10.077, 19.101], [6.616, 3.206, 21.233], [8.393, 2.022, 15.009], [1.366, 3.212, 21.234], [2.3, 10.237, 14.712], [4.311, 3.032, 18.864], [8.027, 1.462, 20.752], [8.099, 0.238, 14.472], [7.984, 3.21, 22.71], [8.7, 4.645, 18.678], [4.025, 8.455, 22.331], [9.275, 8.459, 22.336], [8.358, 1.301, 18.505], [6.612, 6.706, 21.234], [9.278, 4.958, 22.337], [2.731, 6.711, 22.701], [4.03, 1.456, 22.334], [7.215, 1.79, 16.894], [3.8, 0.056, 15.919], [6.613, 10.207, 21.233], [0.247, 8.461, 20.946], [2.153, 1.23, 17.064], [6.647, 7.171, 19.095], [5.596, 7.134, 11.77], [4.655, 4.935, 17.268], [9.279, 1.461, 22.337], [2.278, 8.432, 18.571], [0.248, 1.465, 20.946], [2.776, 4.956, 20.748], [1.361, 6.71, 21.23], [2.233, 5.444, 16.843], [7.313, 4.86, 17.245], [0.246, 4.96, 20.944], [1.53, 2.908, 15.193], [4.883, 2.638, 13.925], [5.122, 0.224, 14.448], [1.702, 9.003, 13.198], [1.192, 8.226, 16.936], [6.942, 2.313, 12.707], [6.958, 3.796, 15.066], [9.852, 2.793, 13.788], [7.265, 8.643, 16.961], [0.211, 6.425, 16.419], [6.773, 8.916, 14.516]]}, "structure_after_r2SCAN": {"cell_angstrom": [10.5, 10.5, 28.0], "elements": "O O O O O Si Si Si Si O Si Si O O O O O O O O Si Si O O Si Si O O O O Si O O Si Si O O Si O O Si Si Si Si O Si O O O O O O Si Si O O O Si O O O O O Si O O O O O Si O O Hf O Hf Hf Hf Hf O O O O O O O O O O O Hf O O O O O O O O O O O O O O Hf Hf Hf O O O O O Hf Hf Hf O O O O O Hf Hf Hf Hf Hf Hf O Hf O Hf Hf O O O O O Hf Hf O O Hf O O O O Ac O Ce O O O O O Ce Ac", "tags": "01101001111001001110010101100011110000111111101110000111000000000011100122111121112121122122212112121221121221212121121212212222112211112122211211111111111", "positions_angstrom": [[1.5, 6.109, 8.572], [10.299, 8.018, 12.74], [8.208, 6.594, 12.192], [9.453, 1.032, 5.245], [1.31, 4.734, 13.608], [4.208, 8.184, 6.25], [9.647, 2.476, 6.04], [7.635, 5.024, 15.445], [6.849, 5.989, 11.512], [3.379, 8.372, 11.89], [8.197, 4.668, 9.35], [3.072, 6.487, 8.439], [7.533, 4.379, 7.942], [8.209, 3.42, 10.384], [8.498, 3.562, 5.627], [2.8, 2.696, 7.564], [2.094, 1.602, 9.769], [1.952, 2.553, 12.35], [3.131, 5.741, 11.95], [9.347, 2.106, 7.603], [7.524, 4.675, 6.355], [1.064, 3.084, 13.657], [7.769, 8.031, 7.684], [3.916, 1.108, 11.434], [6.704, 9.218, 7.714], [10.47, 6.518, 8.848], [4.026, 4.724, 14.18], [3.265, 4.152, 5.48], [8.193, 6.123, 5.971], [9.105, 8.671, 5.444], [2.26, 1.296, 11.361], [6.48, 4.515, 12.059], [8.769, 0.282, 9.742], [7.46, 9.895, 10.286], [9.963, 10.041, 5.757], [0.976, 9.902, 5.237], [5.645, 8.907, 6.529], [2.952, 1.328, 8.429], [6.29, 0.301, 10.923], [1.415, 0.026, 11.792], [2.763, 5.467, 13.493], [3.986, 7.003, 11.366], [9.271, 7.714, 11.566], [6.99, 3.076, 11.411], [10.618, 4.173, 16.83], [2.338, 2.895, 6.008], [8.155, 8.914, 11.362], [3.862, 6.761, 9.798], [2.685, 6.857, 14.35], [3.351, 7.867, 7.603], [0.69, 3.065, 5.876], [9.98, 10.101, 7.379], [4.397, 5.188, 6.118], [5.084, 1.161, 10.271], [6.408, 9.075, 9.304], [6.395, 6.048, 15.119], [5.934, 4.643, 5.915], [2.359, 10.478, 5.852], [3.961, 5.355, 7.686], [3.424, 9.337, 5.43], [2.252, 0.192, 7.484], [2.692, 1.472, 5.258], [4.458, 0.77, 8.693], [8.807, 7.499, 6.577], [10.143, 7.243, 7.44], [4.354, 6.725, 5.503], [7.261, 5.858, 9.954], [9.712, 5.115, 9.068], [5.717, 2.658, 10.404], [9.003, 0.622, 8.16], [7.481, 0.161, 7.731], [10.056, 7.401, 10.162], [4.573, 4.621, 22.033], [5.723, 2.87, 22.458], [8.896, 8.074, 18.382], [6.252, 2.945, 17.251], [3.504, 4.604, 18.307], [1.05, 2.265, 16.821], [10.973, 2.88, 22.462], [2.206, 9.945, 18.932], [2.147, 6.274, 18.881], [2.264, 2.917, 18.536], [3.281, 2.878, 22.409], [10.083, 2.47, 18.52], [6.043, 4.622, 20.644], [9.838, 9.777, 18.244], [7.548, 2.845, 18.833], [6.042, 8.123, 20.642], [10.969, 9.879, 22.457], [6.056, 8.255, 17.837], [8.527, 9.877, 22.407], [8.569, 8.127, 20.45], [6.044, 1.125, 20.639], [4.424, 6.906, 17.814], [3.278, 9.875, 22.404], [9.021, 5.743, 15.064], [9.951, 1.294, 16.229], [3.322, 1.13, 20.449], [4.485, 9.704, 17.841], [3.32, 8.129, 20.445], [5.043, 8.251, 15.747], [5.72, 9.874, 22.454], [5.718, 6.372, 22.457], [9.843, 6.324, 18.069], [4.424, 6.174, 15.751], [1.908, 9.88, 20.931], [3.615, 1.111, 18.381], [8.571, 4.626, 20.452], [10.969, 6.376, 22.458], [4.824, 1.622, 16.374], [8.526, 6.38, 22.408], [7.23, 9.744, 18.805], [7.162, 2.874, 20.932], [8.585, 1.668, 14.731], [1.911, 2.88, 20.934], [2.846, 10.245, 14.337], [4.794, 2.814, 18.692], [8.573, 1.129, 20.451], [8.616, -0.108, 14.135], [8.53, 2.877, 22.409], [9.206, 4.308, 18.393], [4.571, 8.123, 22.03], [9.821, 8.127, 22.035], [8.778, 0.937, 18.169], [7.157, 6.374, 20.933], [9.824, 4.626, 22.036], [3.277, 6.379, 22.4], [4.576, 1.123, 22.033], [7.511, 1.407, 16.62], [4.25, -0.296, 15.718], [7.159, 9.875, 20.932], [0.792, 8.129, 20.645], [2.463, 0.818, 16.816], [7.151, 6.844, 18.811], [5.584, 6.956, 11.809], [5.033, 4.576, 16.894], [9.825, 1.129, 22.036], [2.761, 8.137, 18.285], [0.794, 1.132, 20.646], [3.322, 4.624, 20.447], [1.906, 6.378, 20.929], [2.655, 5.207, 16.546], [7.74, 4.587, 17.052], [0.792, 4.628, 20.643], [1.842, 2.638, 14.989], [4.969, 2.414, 13.881], [5.639, 0.065, 14.392], [1.768, 8.949, 13.205], [1.632, 7.954, 16.67], [7.184, 2.136, 12.671], [7.102, 3.489, 14.99], [10.025, 2.675, 13.692], [7.714, 8.298, 16.689], [0.648, 6.089, 16.123], [7.205, 8.583, 14.276]]}, "run_times": ["melt and quench of 2 cells with the learned potential PET-MAD, 64 runs (155 atoms): 1,849 to 4,348 s each on 4 vCPUs (AMD EPYC, Intel Xeon).", "r²SCAN relaxation, 128 runs (155 atoms): 403 to 8,822 s each on 16 vCPUs (AMD EPYC, Intel Xeon).", "HSE06 single point, 4 runs (155 atoms): 722 to 1,228 s each on 16 vCPUs (AMD EPYC, Intel Xeon)."]}